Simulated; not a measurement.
{"formula": "Ba3Al2Si3", "space_group": "Cmcm", "property": "plasma frequency and Fermi velocity", "method": {"name": "r²SCAN", "program": "The DFT code and BoltzTraP2 26.3.1", "known_error": "In our tests on 28 metals, its plasma frequencies missed the measured ones by 13% in the median and were mostly too high, most of all in the magnets Fe and FeSn, at 1.7 and 2.6 times the measured."}, "notes": ["BoltzTraP2 interpolated the bands from 238 irreducible k-points. The sums over the Fermi surface are at 300 K, without spin–orbit coupling. The plasma frequency is Drude's, unscreened. All electrons are taken to have one mean free path λ, which isn't calculated. Correlations that make electrons heavier are left out."], "caution": "Some of these results are doubtful; see the notes after them.", "values": {"plasma_frequency_eV": 1.41, "rms_fermi_velocity_1e5_m_per_s": 3.3, "resistivity_times_mean_free_path_1e-16_ohm_m2": 85.7, "lowest_plasma_frequency_eV": 0.92, "highest_plasma_frequency_eV": 2.0, "resistivity_times_mean_free_path_along_best_axis_1e-16_ohm_m2": 44.6, "resistivity_times_mean_free_path_along_worst_axis_1e-16_ohm_m2": 172}, "structure": {"cell": {"a": 4.589, "b": 12.981, "c": 15.193}, "sites": [["Ba", "4c", 0, 0.1423, 0.25], ["Ba", "8f", 0, 0.4276, 0.1034], ["Al", "8f", 0, 0.2666, 0.5959], ["Si", "4c", 0, 0.8279, 0.25], ["Si", "8f", 0, 0.1592, 0.0442]], "relaxed_in": "r²SCAN", "starting_structure": "a calculated one from the Alexandria database"}, "ground_state": {"method": "r²SCAN", "program": "dft", "energy_above_hull_meV_per_atom": 54, "magnetic_order": "none"}, "notes_on_the_results": {"notes": ["The plasma frequency is 2.00 eV along a, 1.06 along c and 0.92 along b, with a root mean square of 1.41. On their own k-mesh, these sums have 0.20 states per eV and atom at the Fermi level.", "The resistivity times λ is 44.6 × 10⁻¹⁶ Ω m² along a, 147 along c and 172 along b, with a harmonic mean of 85.7.", "In this method it has few carriers, whose number rests on a slight overlap of the bands, so these figures are only rough."]}, "run_times": {"this_property": ["r²SCAN single point with band energies, 5 runs (16 atoms, 108 k-points): from 12 s (bands at 40 k-points) to 32 s (bands at 320 k-points) on 16 vCPUs (AMD EPYC), summing to 1.8 min.", "BoltzTraP2, band interpolation and Boltzmann transport, 3 runs (16 atoms, 6 bands): from 2 s (40 irreducible k-points) to 3 s (238 irreducible k-points) on 4 vCPUs (Intel Xeon), summing to 7 s.", "Together these used 29 vCPU-minutes."]}}